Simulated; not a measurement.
{"formula": "BaZr(PO4)2", "space_group": "C2/m", "property": "effective masses", "method": {"name": "r²SCAN without spin–orbit coupling or phonons, as the bare bands' conductivity masses, averaged over each edge's carriers at 300 K", "program": "The DFT code and BoltzTraP2 26.3.1"}, "notes": ["A carrier's mass is the harmonic mean over directions.", "The distance to the next band is the least at one k-point, among the states within 0.1 eV of the edge.", "Values are capped at 50 mₑ. A heavier mass is only rough, and the interpolation's noise can make it far too light.", "Coordinates of k are in the reciprocal axes of the conventional cell.", "The remaining notes are on the crystal's structure and ground state.", "The gap in r²SCAN is typically 20 to 30% too narrow, by our tests."], "caution": "Some of these results are doubtful; see the notes after them.", "structure": {"cell": {"a": 8.565, "b": 5.334, "c": 7.911, "beta": 93.41}, "sites": [["Ba", "2a", 0, 0, 0], ["Zr", "2c", 0, 0, 0.5], ["P", "4i", 0.3638, 0, 0.7209], ["O", "4i", 0.2287, 0, 0.5846], ["O", "4i", 0.3124, 0, 0.9002], ["O", "8j", 0.0351, 0.2645, 0.3093]], "relaxed_in": "r²SCAN", "starting_structure": "a calculated one from the Materials Project"}, "values": {"electron_mass_mₑ": 2.4, "electron_masses_by_direction_mₑ": {"along b": 0.93, "normal to the ab plane": 5.9, "along a": 35}, "electron_density_of_states_mass_mₑ": 4.3, "effective_density_of_conduction_states_at_300_K_per_cm3": 2.3e+20, "conduction_bottom_at": "Γ", "distance_to_the_next_conduction_band_eV": 0.23, "hole_mass_mₑ": 3.3, "hole_masses_by_direction_mₑ": {"along b": 1.8, "at 29° from c": 2.9, "at 29° from the normal to the bc plane": "over 50"}, "hole_density_of_states_mass_mₑ": 7.2, "effective_density_of_valence_states_at_300_K_per_cm3": 4.8e+20, "valence_top_at": "zone-boundary point k = (0, 0, 0.5)", "distance_to_the_next_valence_band_eV": 0.01}, "ground_state": {"method": "r²SCAN", "program": "dft", "energy_above_hull_meV_per_atom": 0, "magnetic_order": "none"}, "notes_on_the_results": {"notes": ["Holes, whose edge lies at the zone-boundary point k = (0, 0, 0.5): 1.83 mₑ along b, 2.93 at 29° from c and 64 at 29° from the normal to the bc plane, with a harmonic mean of 3.32. Their density-of-states mass, with all bands and valleys, is 7.19 mₑ. At the edge's own wavevector, the next band lies 0.13 eV lower. Among the states within 0.1 eV of the edge, that vertical distance falls to about 0.01 eV."], "on_the_method": {"known_error": "We have no test on bands as narrow as its holes', whose masses depend strongly on the functional, and whose real carriers often hop as small polarons, while in our tests the electrons' masses of 12 semiconductors were 8% off HSE06's."}}, "run_times": {"this_property": ["r²SCAN single point with band energies, 2 runs (12 atoms, 48 k-points): 7 s (bands at 1 k-point) and 17 s (bands at 86 k-points) on 4 vCPUs (AMD EPYC).", "r²SCAN single point with band energies, 4 runs (12 atoms, 48 k-points): from 6 s (bands at 257 k-points) to 7 s (bands at 320 k-points) on 16 vCPUs (AMD EPYC), summing to 27 s.", "BoltzTraP2, band interpolation and Boltzmann transport (12 atoms, 7 bands, 595 irreducible k-points): 9 s on 4 vCPUs (Intel Xeon).", "Together these used 9.4 vCPU-minutes."]}}